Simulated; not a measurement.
{"formula": "UIrSi3", "space_group": "I4mm", "property": "Bader charges", "method": {"name": "r²SCAN, with Bader's analysis of the density", "program": "our DFT code", "known_error": "In our tests on over 100 crystals, our DFT code's and VASP's mean charges of an element differed by 0.01 e in the median, and by about 0.3 e at most, in perchlorates, where our DFT code's match a calculation with all the electrons."}, "notes": ["Sites are numbered by element in the order of the structure's list, and are given only where an element's atoms differ by 0.05 e or more.", "A Bader charge is not an oxidation state: in a salt it's usually smaller, and in an alloy it also counts how the atoms share the space.", "Our own script averages the atoms' charges, and gives any maximum of the density on a bond between two like atoms of a non-metal or metalloid to those atoms.", "Electrons between the atoms, as in an electride, count as an atom's unless the density has a maximum there.", "The values leave out spin–orbit coupling.", "The remaining notes are on the crystal's structure and ground state.", "A partly filled 5f shell has several states in r²SCAN, and a calculation can end in one that is up to 0.1 eV per atom above the lowest, with another gap and another ranking of the magnetic orders. In our tests, r²SCAN's volumes for metals with moments on uranium ran from 4% too small to 7% too large.", "DFT can miss strong correlation in the 5f bands of uranium, so the real states at the Fermi level may be quite different.", "r²SCAN can give a metal moments that are too large, or that the real one lacks, and can choose the wrong order."], "caution": "The crystal's structure or ground state is in some doubt; see the notes after the results.", "structure": {"cell": {"a": 4.18, "c": 9.813}, "sites": [["U", "2a", 0, 0, 0], ["Ir", "2a", 0, 0, 0.3444], ["Si", "2a", 0, 0, 0.5837], ["Si", "4b", 0, 0.5, 0.2321]], "relaxed_in": "r²SCAN", "starting_structure": "a calculated one from the Materials Project"}, "values": {"mean_charges_e": {"U": 1.61, "Ir": -2.5, "Si": 0.3}, "charges_of_unlike_sites_e": {"Si1": -0.25, "Si2": 0.57}, "mean_basin_volumes_Å3": {"U": 20.2, "Ir": 24.4, "Si": 13.7}}, "ground_state": {"method": "r²SCAN", "program": "our DFT code", "energy_above_hull_meV_per_atom": 0, "magnetic_order": "antiferromagnetic"}, "notes_on_the_results": {"notes": ["The remaining notes are on the crystal's structure and ground state.", "The ground state's moments on uranium are the spins alone, without the orbital moments that spin–orbit coupling brings. The real moments on uranium, and their order, may be quite different, and in many such metals they vanish.", "In its magnetic order, a distortion strains the crystal by up to 0.3% and shifts atoms by up to 0.02 Å, which is averaged out in the structure that is given.", "Spin–orbit coupling takes the ground state's density of states at the Fermi level from 0.36 to 0.44 per eV per atom."]}, "run_times": {"this_property": ["Our DFT code, r²SCAN single point with Bader charges (10 atoms, 576 k-points, spin-polarised): 2.1 min on 16 vCPUs (AMD EPYC)."]}}